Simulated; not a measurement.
{"formula": "C8H20Cl4CuN2O4", "space_group": "P2_1/c", "property": "refractive index and optical absorption", "method": {"name": "r²SCAN+rVV10 by independent particles, moved to HSE06's gap, without excitons, local fields, phonons or spin–orbit coupling", "program": "dft", "known_error": "We have no test on magnets, and in our tests on 54 other crystals with direct gaps over 1.2 eV, it missed the refractive index measured below the gap by 3% on average."}, "notes": ["The onsets share the error of HSE06's gap. In our tests on nine magnetic oxides of copper, HSE06's gap was always wider than the measured one, by 1.4 eV on average.", "Coordinates of k are in the reciprocal axes of the conventional cell.", "The remaining notes are on the crystal's structure and ground state.", "r²SCAN binds monovalent Cu in halides too weakly against divalent Cu and the metal, by 0.3 to 0.5 eV for each Cu atom in our tests against measurement. So it makes the real CuCl, CuBr and CuI unstable, and halides with less Cu too stable.", "Without a U, the gap in r²SCAN+rVV10 of a compound with moments on an open d shell can be several times too narrow.", "r²SCAN+rVV10 can choose the wrong magnetic order, or give one to a crystal that really has none."], "caution": "Some of these results are doubtful; see the notes after them.", "structure": {"cell": {"a": 14.91, "b": 7.002, "c": 7.5, "beta": 89.51}, "sites": [["N", "4e", 0.1417, 0.0232, 0.4774], ["H", "4e", 0.1078, 0.504, 0.8614], ["H", "4e", 0.1085, 0.5487, 0.0788], ["H", "4e", 0.1376, 0.1688, 0.502], ["H", "4e", 0.2363, 0.6914, 0.9372], ["H", "4e", 0.2648, 0.0341, 0.344], ["H", "4e", 0.2514, 0.5457, 0.2453], ["H", "4e", 0.2887, 0.1669, 0.6469], ["H", "4e", 0.3814, 0.7216, 0.0976], ["H", "4e", 0.4207, -0.0047, 0.5119], ["H", "4e", 0.4525, 0.0729, 0.0998], ["Cu", "2a", 0, 0, 0], ["C", "4e", 0.2368, 0.5376, 0.9611], ["C", "4e", 0.2871, 0.0118, 0.6295], ["C", "4e", 0.3818, 0.5669, 0.1221], ["C", "4e", 0.4328, 0.5361, 0.2907], ["O", "4e", 0.3992, 0.0365, 0.9248], ["O", "4e", 0.4837, 0.0975, 0.2174], ["Cl", "4e", 0.0198, 0.7107, 0.2686], ["Cl", "4e", 0.1528, 0.0288, 0.0286]], "relaxed_in": "r²SCAN+rVV10", "starting_structure": "a measured one from the Crystallography Open Database"}, "values": {"refractive_index_at_long_wavelengths": 1.65, "electronic_permittivity": 2.74, "refractive_index_at_589_nm": 1.7, "refractive_index_at_589_nm_by_polarisation": {"at 13° from a": 1.67, "along b": 1.69, "at 13° from c": 1.73}, "birefringence_at_long_wavelengths": 0.045, "birefringence_at_589_nm": 0.069, "abbe_number": 16, "onset_of_direct_absorption_at_1_per_μm_eV": 3.32, "onset_above_band_gap_eV": 0.47, "onset_of_direct_absorption_at_10_per_μm_eV": 3.32, "direct_absorption_at_589_nm_per_μm": 0, "efficiency_of_an_ideal_solar_cell_0.5_μm_thick_by_direct_absorption_percent": 1.8}, "ground_state": {"method": "r²SCAN+rVV10", "program": "dft", "energy_above_hull_meV_per_atom": 95, "magnetic_order": "ferromagnetic", "kind_of_order_is_decided_in_this_method": false}, "notes_on_the_results": {"notes": ["Every transition is moved up by 1.77 eV, which makes the least direct gap 3.32 eV, as in HSE06. The band gap in HSE06 is 2.85 eV, and without a phonon or the flip of a spin nothing is absorbed between the two.", "The transition across r²SCAN+rVV10's least direct gap, at a point near k = (0.25, 0.04, 0.37), is weak: its Kane energy 2|p|²/m is 0.45 eV, as a mean over polarisations. No transition at that point up to 3.0 eV higher has a mean Kane energy of 1 eV. But absorption is strong just above that gap, so the transition across the least direct gap doesn't describe the edge.", "Some polarisation reaches 1 per μm at 3.32 eV, and at 3.91 eV all of them do, a spread of 0.59 eV. The first polarisation lies nearly perpendicular to the ab plane and the last at 11° from a, 84° apart.", "Up to 10 eV, the mean ε₂, smoothed by 0.1 eV, has 5 peaks, of which the lowest in energy and the most prominent are 1.8 at 3.4 eV, 0.47 at 5.3 eV, 0.77 at 5.7 eV and 2.4 at 9.0 eV.", "Sunlight (AM1.5G) offers 2.7 mA/cm² above the band gap of 2.85 eV, of which a film 500 nm thick on a mirror, with no reflection at its front, absorbs 0.8 by direct transitions. With only the radiative loss of a perfect absorber with that gap, a film's efficiency would be 1.8%. That is as uncertain as the absorption near the edge.", "The shift exceeds the gap that it corrects, so the strength of the absorption near the edge is uncertain. Where that absorption is strong, the index is uncertain too, even at long wavelengths. In a magnet one shift for all transitions is crude, and those within an ion's own shell, which colour many such crystals, are missing. Local fields would lower the index and the absorption most for light polarised perpendicular to its layers. In our tests on four layered semiconductors, that index less the one within the layers was 0.2 to 0.6 too high, so a large birefringence may be half the real one, and a small one many times too small or of the wrong sign.", "The remaining notes are on the crystal's structure and ground state.", "Its volume ends 5% smaller than in the measured structure from which it began. The calculation leaves out thermal and zero-point expansion.", "The magnetic order is undecided, since the lowest states are too close to rank with confidence."]}, "run_times": {"this_property": ["HSE06 single point with band energies (78 atoms, 8 k-points, bands at 5 k-points, spin-polarised): 84 s on 32 vCPUs (Intel Xeon).", "r²SCAN+rVV10 single point with independent-particle optics (78 atoms, 48 k-points, 24-point k-mesh for the optics, 323 bands, k·p interpolation between the k-points, spin-polarised): 85 s on 16 vCPUs (AMD EPYC).", "r²SCAN+rVV10 single point with independent-particle optics (78 atoms, 48 k-points, 1 k-point for the optics, 101 empty bands, spin-polarised): 4.0 min on 16 vCPUs (Intel Xeon).", "Together these used 2.2 vCPU-hours."]}}